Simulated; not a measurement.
{"formula": "Ir3InGa2", "space_group": "P4/mmm", "property": "electric field gradients and quadrupole couplings", "method": {"name": "r²SCAN", "program": "dft", "known_error": "These runs use's own PAW data, which differ from the ground state's."}, "notes": ["The gradients are for atoms at rest. Vzz is the tensor's principal value of largest size. A coupling is the size of eQVzz/h, for the isotope's tabulated quadrupole moment Q (Stone, IAEA, INDC(NDS)-0833, 2021). A site's number counts its element's sites in the structure's order.", "Spin–orbit coupling is left out, which can move the gradients at and beside Ir and In. In our tests it moved some heavy elements' by next to nothing, and Bi's in Bi₂Se₃ by over half."], "caution": "Some of these results are doubtful; see the notes after them.", "structure": {"cell": {"a": 2.988, "c": 9.964}, "sites": [["Ir", "1a", 0, 0, 0], ["Ir", "2g", 0, 0, 0.3059], ["In", "1d", 0.5, 0.5, 0.5], ["Ga", "2h", 0.5, 0.5, 0.1582]], "relaxed_in": "r²SCAN", "starting_structure": "a calculated one from the Alexandria database"}, "values": {"sites": {"Ir1": {"Vzz_1e21_V_per_m2": 3.36, "asymmetry": 0.0, "Vzz_axis": "along c", "isotope": "191Ir", "quadrupole_coupling_size_MHz": 66.3, "highest_NQR_line_MHz": 33.1}, "Ir2": {"Vzz_1e21_V_per_m2": 8.13, "asymmetry": 0.0, "Vzz_axis": "along c", "isotope": "191Ir", "quadrupole_coupling_size_MHz": 160, "highest_NQR_line_MHz": 80.2}, "In": {"Vzz_1e21_V_per_m2": -5.32, "asymmetry": 0.0, "isotope": "115In", "quadrupole_coupling_size_MHz": 99.3, "highest_NQR_line_MHz": 16.6}, "Ga": {"Vzz_1e21_V_per_m2": -0.88, "asymmetry": 0.0, "isotope": "69Ga", "quadrupole_coupling_size_MHz": 3.62, "highest_NQR_line_MHz": 1.81}}}, "ground_state": {"method": "r²SCAN", "program": "dft", "energy_above_hull_meV_per_atom": 14, "magnetic_order": "none"}, "notes_on_the_results": {"notes": ["At Ir1, a coarser mesh of k-points changes the gradient by 15%.", "At Ir2, a coarser mesh of k-points changes the gradient by 7%.", "By Löwdin's projections in the DFT code, Ir1's d orbitals hold 8.15 electrons, and dxy + dx²−y² − (dxz + dyz)/2 − dz² is −0.04, with z along the axis of Vzz; Ir2's d orbitals hold 8.19 electrons, and dxy + dx²−y² − (dxz + dyz)/2 − dz² is −0.08, with z along the axis of Vzz. These counts move charge from anions to cations, so they compare only between sites with like neighbours, and to about 0.03 electron. A positive imbalance makes Vzz more positive, but uneven p orbitals, which aren't counted, often outweigh it.", "The gradient at Ir1 and Ir2 is less sure than the known error says.", "At In and Ga, a coarser mesh of k-points may change the gradient by up to a quarter, or by 0.04 × 10²¹ V/m² where it is small."]}, "run_times": {"this_property": ["r²SCAN single point with electric field gradients (6 atoms, 4,332 k-points): 44 s on 4 vCPUs (Intel Xeon).", "r²SCAN single point with electric field gradients on a coarser k-mesh as a check (6 atoms, 2,048 k-points): 26 s on 4 vCPUs (Intel Xeon).", "r²SCAN single point (6 atoms, 972 k-points): 14 s on 4 vCPUs (AMD EPYC).", "Together these used 5.6 vCPU-minutes."]}}